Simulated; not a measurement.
{"step": "ZrCpCl3* → ZrCpCl2* + Cl*", "abbreviations": {"Cp": "cyclopentadienyl, C5H5"}, "face": "ZrSi₂(021)", "about": "Part of a network of reactions for the thermal atomic layer deposition of ZrSi2 on itself. The slab was cut from the crystal at rev-vdW-DF2's lattice (a = 3.698, b = 14.789, c = 3.674 Å), and is 8.9 Å thick, with its lowest 56% of atoms held and Si outermost. In rev-vdW-DF2 it had the lowest surface energy, by only 2.8%, of 36 endings of 9 low-index faces that aren't polar, each in its smallest cell, at chemical potentials midway between those of the film's equilibria with its two neighbouring solids. In rev-vdW-DF2's tests of this slab with Cl, CO and an adatom, a finer k-mesh than the energies' moved an energy of adsorption by up to 0.02 eV (1.3%), a wider cell (where the site was the same) by 0.03 eV (2.3%), and more held layers by 0.10 eV (7.1%), where the percentages are of those energies' mean size. By rev-vdW-DF2's static energies this ending would take up more Si even at the film's Si-poor limit, so a lone fragment here binds to a face that would probably be partly covered.", "method": "Plane-wave PAW DFT in our DFT code. rev-vdW-DF2 made the structures and vibrations, from starts that learned potentials proposed, and r²SCAN+rVV10, optB88-vdW and RPBE are single points on those structures. optB88-vdW is close kin to rev-vdW-DF2, so their agreement shows little, and RPBE has no dispersion, so it binds large fragments too weakly. A star marks what is adsorbed. Each fragment is alone in its cell on a clean face, where a film that grows is crowded and rough. Energies are electronic, with no zero-point energy unless they say so. The slab is Zr18Si36, with its lowest 30 atoms held, in a cell of 0.92 nm² by 27.5 Å, with a dipole correction. Its k-mesh is 2×2 shifted for structures and 3×3 for energies, which are extrapolated from a Gaussian smearing of 0.2 eV. Each energy had a search for lower electronic states. rev-vdW-DF2's also tested for a magnet, and the other methods have spin only where it found one. Wavenumbers are with the slab held still, so by the reduced mass the stretch of a bond to one of its atoms is too low, by up to about half where that atom is much the lighter. Reactants and products are each at their lowest found, and apart, from runs that aren't among those timed here. For a metal complex that any cycle doses, a whole silane, H2, O2, O3 and N2O, that is only among the forms in which it lands from the gas. Free molecules and solids were relaxed in rev-vdW-DF2 too, in cells and meshes of their own, and each method has one cutoff for them and the slab. Atoms count as bonded within 1.22 times the sum of their covalent radii plus 0.1 Å, and hollows of different stacking aren't told apart.", "search": "The learned potential PET-MAD began 18 scans and 40 guesses with the bonds half made, and refined the lowest, which it also tried at 24 other places. Another learned potential climbed from 32 copies of the lowest tops. DFT tried 5 of the lowest paths, and a lower one may exist. Moves between sites and conformers are taken to be faster than the step. One calculator jumped between all these structures, which is the likely cause of any warning on its trajectory's energy.", "known_errors": ["Against 15 barriers of small molecules on Ru, Rh, Ir and NiAl, derived from measurements (three are those of functionals that match molecular beams, one of them RPBE), the mean absolute error was 0.41 eV (46% of the mean size) in rev-vdW-DF2, 0.50 (55%) in r²SCAN+rVV10, 0.35 (39%) in optB88-vdW and 0.16 (18%) in RPBE. On average rev-vdW-DF2 put the 7 from the gas 0.56 eV (77%) too low, the 5 splittings on the surface 0.29 eV (31%) too low and the 3 recombinations 0.28 eV (22%) too high. In rev-vdW-DF2, 29 differences between them of over 0.2 eV (0.87 on average) were 58% off, and 86% had the right sign. So rev-vdW-DF2 missed our pass mark (0.2 eV and 25%, with differences under 50% off and 85% right in sign). RPBE met it. Trends between faces are barely tested. No measured case had a halogen, a precursor or a large ligand, or was on Mo or a silicide.", "In all 26 whole reactions that were checked against tabulated enthalpies (of metal halides, carbonyls and RuO₄), all four methods put the way from the gaseous precursor to the film too far uphill, by a mean 1.6 to 1.9 eV a molecule (47% to 57% of the mean size). Their spread doesn't show this error, and how it's shared among the steps is unknown.", "A random 162 steps were searched again on PET-MAD alone, about three times as hard and from another seed. In rev-vdW-DF2 its top was over 0.1 eV lower (about 14% of a typical barrier) in 24, and that much higher in 11. Only 10 of the lower ones were converged saddles that lead to the products, and those were at most 0.5 eV lower.", "As a test of the program alone, VASP made r²SCAN+rVV10 single points on the same structures for 1099 steps of smaller fragments without spin. Its barriers differed from our DFT code's by a mean 0.004 eV (0.6% of their mean size), and by at most 0.03."], "outcome": "The top is a saddle that was converged on DFT's forces, with a negative curvature along its mode. DFT relaxations from its two sides gave the structures before and after it. Those could stop at 0.05 eV/Å, so either may be a shelf and no true minimum.", "top_above_the_reactants_eV": {"rev-vdW-DF2": 0.13, "r²SCAN+rVV10": 0.12, "optB88-vdW": 0.16, "RPBE": 0.16, "range": "0.04 eV, 28% of their mean size (0.04 eV without RPBE)"}, "top_above_the_free_molecule_eV": {"rev-vdW-DF2": -1.42, "r²SCAN+rVV10": -1.42, "optB88-vdW": -1.44, "RPBE": 0.26, "range": "1.70 eV, 150% of their mean size (0.02 eV without RPBE)", "signs": "differ, but only by RPBE's"}, "reaction_energy_eV": {"rev-vdW-DF2": -1.04, "r²SCAN+rVV10": -1.14, "optB88-vdW": -0.93, "RPBE": -0.81, "range": "0.33 eV, 34% of their mean size (0.21 eV without RPBE)", "signs": "agree"}, "rates": {"about": "By transition-state theory, at kT/h over the highest in free energy of the top and the two sides, with no tunnelling, diffusion or count of equivalent paths. Where two fragments meet, a constant is per site, and is to be multiplied by both coverages. The adsorbate's atoms vibrate harmonically on a rigid slab, with imaginary modes and those under 50 cm⁻¹ raised to that, which understates the entropy of what is loosely bound.", "°C": [200, 300, 400], "forward": {"rev-vdW-DF2_zero_point_change_to_the_top_eV": -0.02, "rev-vdW-DF2_prefactor_over_the_top_at_300_°C_per_s": "4.1e+12", "log10_rate_constant_per_s": {"rev-vdW-DF2": [11.3, 11.6, 11.7], "r²SCAN+rVV10": [11.5, 11.7, 11.9], "optB88-vdW": [11.1, 11.3, 11.5], "RPBE": [11.0, 11.3, 11.5], "range": [0.5, 0.4, 0.4], "range_without_RPBE": [0.4, 0.4, 0.4]}}, "backward": {"rev-vdW-DF2_zero_point_change_to_the_top_eV": -0.01, "rev-vdW-DF2_prefactor_over_the_top_at_300_°C_per_s": "1.5e+13", "log10_rate_constant_per_s": {"rev-vdW-DF2": [0.8, 3.0, 4.5], "r²SCAN+rVV10": [-0.1, 2.2, 3.9], "optB88-vdW": [1.7, 3.7, 5.1], "RPBE": [2.9, 4.7, 6.0], "range": [3.0, 2.5, 2.1], "range_without_RPBE": [1.8, 1.5, 1.2]}}, "from_the_gas": {"about": "Of an ideal gas that is trapped at every collision, and then either leaves or takes this step, on 15 sites a nm².", "collisions_per_site_and_s_at_10_Pa": [5000.0, 4500.0, 4200.0], "log10_chance_per_collision": {"rev-vdW-DF2": [0.0, 0.0, 0.0], "r²SCAN+rVV10": [0.0, 0.0, 0.0], "optB88-vdW": [0.0, 0.0, 0.0], "RPBE": [-9.1, -8.4, -7.9], "range": [9.1, 8.4, 7.9], "range_without_RPBE": [0.0, 0.0, 0.0]}}}, "in_rev-vdW-DF2": {"apart": {"ZrCpCl3*": "Zr to 2 Si and 2 Zr; Cl to 1 Zr (×2)", "ZrCpCl2*": "Zr to 3 Si and 3 Zr; Cl to 1 Zr (×2)", "Cl*": "Cl to 1 Si and 1 Zr"}, "along_the_path": {"before": {"eV_against_the_top_on_the_structures_mesh": -0.17, "parting_Zr1–Cl13_Å": 2.54, "bonded": "Zr to 2 Si and 2 Zr; Cl to 1 Zr (×2)"}, "top": {"eV_against_the_top_on_the_structures_mesh": 0.0, "parting_Zr1–Cl13_Å": 2.92, "bonded": "Zr to 2 Si and 2 Zr; Cl to 1 Zr; Cl to 1 Si and 1 Zr"}, "after": {"eV_against_the_top_on_the_structures_mesh": -0.07, "parting_Zr1–Cl13_Å": 3.52, "bonded": "Zr to 2 Si and 2 Zr; Cl to 1 Zr; Cl to 1 Si and 1 Zr"}}, "at_the_top": {"bonds_to_the_slab_Å": {"Zr1–Si(s)": [2.71, 2.94], "Zr1–Zr(s)": [3.46, 3.68], "Cl12–Zr(s)": [2.81], "Cl13–Si(s)": [2.51], "Cl13–Zr(s)": [2.64]}, "own_bonds_Å": {"Zr1–C2": 2.51, "Zr1–C4": 2.49, "C2–C4": 1.42, "Zr1–C6": 2.51, "C4–C6": 1.42, "Zr1–C8": 2.53, "C6–C8": 1.42, "Zr1–C10": 2.53, "C2–C10": 1.42, "C8–C10": 1.42, "Zr1–Cl12": 2.5, "Zr1–Cl13": 2.92, "Zr1–Cl14": 2.48}, "bader_charge_e": -0.43, "bader_charges_e": {"Zr1": 1.89, "C2": -0.15, "C4": -0.15, "C6": -0.13, "C8": -0.13, "C10": -0.15, "Cl12": -0.66, "Cl13": -0.68, "Cl14": -0.62}, "work_function_eV": {"clean": 4.95, "with_it": 4.35}, "d_band_centre_of_the_bonded_atoms_when_clean_eV": 1.3, "largest_move_of_a_slab_atom_Å": 0.34, "wavenumbers_cm-1": "92i 42 49 52 62 80 88 101 117 131 152 184 213 259 271 297 310 318 595 597 799 810 815 828 831 893 900 1005 1009 1054 1057 1121 1250 1357 1359 1425 1426 3120 3131 3142 3150 3161", "structure_Å": "Zr1 0.00 0.00 2.01; C2 -0.10 -2.24 3.14; H3 0.31 -3.10 2.61; C4 0.61 -1.37 4.01; H5 1.67 -1.43 4.25; C6 -0.29 -0.38 4.48; H7 -0.04 0.45 5.13; C8 -1.56 -0.63 3.90; H9 -2.46 -0.04 4.04; C10 -1.45 -1.79 3.08; H11 -2.26 -2.26 2.53; Cl12 -1.91 1.58 1.66; Cl13 2.48 -1.33 1.26; Cl14 1.47 1.82 2.83; Zr(s) -1.50 1.27 -1.10; Zr(s) 1.42 -0.70 -1.06; Si(s) 1.07 1.88 0.02; Si(s) -1.17 -1.37 -0.01; Si(s) 3.73 -2.26 -0.71"}}, "notes": ["In RPBE the reactant lies above the free molecule at this structure, so that method's rates here mean little."], "run_times": ["a search for a fragment's poses with the learned potential PET-MAD (68 atoms): 1,112 s on 16 vCPUs (Intel Xeon).", "a search for a step's saddles with the learned potential PET-MAD (68 atoms): 699 s on 16 vCPUs (Intel Xeon).", "rev-vdW-DF2 search for a saddle and its ends in our DFT code, with the learned potential PET-MAD choosing the steps, 2 runs (68 atoms): 242 to 513 s each on 16 vCPUs (AMD EPYC).", "rev-vdW-DF2 relaxation of a slab in our DFT code (54 atoms): 18 s on 16 vCPUs (AMD EPYC).", "rev-vdW-DF2 single point on a slab in our DFT code, with a search for lower electronic states, 3 runs (54 to 68 atoms): 10 to 330 s each on 16 vCPUs (AMD EPYC, Intel Xeon).", "r²SCAN+rVV10 single point on a slab in our DFT code, with a search for lower electronic states, 2 runs (54 to 68 atoms): 91 to 227 s each on 16 vCPUs (AMD EPYC, Intel Xeon).", "optB88-vdW single point on a slab in our DFT code, with a search for lower electronic states, 2 runs (54 to 68 atoms): 35 to 75 s each on 16 vCPUs (AMD EPYC, Intel Xeon).", "RPBE single point on a slab in our DFT code, with a search for lower electronic states, 2 runs (54 to 68 atoms): 24 to 42 s each on 16 vCPUs (AMD EPYC, Intel Xeon).", "searches for saddles and their ends with a learned potential, and not DFT (68 atoms): 9 s on one shared H100.", "rev-vdW-DF2 force constants of an adsorbate by finite differences in our DFT code, 3 runs (68 atoms): 218 to 358 s each on 16 vCPUs (AMD EPYC, Intel Xeon)."]}